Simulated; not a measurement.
{"formula": "MoPt14Zn", "space_group": "P4/mmm", "property": "Bader charges", "method": {"name": "r²SCAN, with Bader's analysis of the density", "program": "our DFT code", "known_error": "In our tests on over 100 crystals, our DFT code's and VASP's mean charges of an element differed by 0.01 e in the median, and by about 0.3 e at most, in perchlorates, where our DFT code's match a calculation with all the electrons."}, "notes": ["Sites are numbered by element in the order of the structure's list, and are given only where an element's atoms differ by 0.05 e or more.", "A Bader charge is not an oxidation state: in a salt it's usually smaller, and in an alloy it also counts how the atoms share the space.", "Our own script averages the atoms' charges, and gives any maximum of the density on a bond between two like atoms of a non-metal or metalloid to those atoms.", "Electrons between the atoms, as in an electride, count as an atom's unless the density has a maximum there.", "The values leave out spin–orbit coupling."], "values": {"mean_charges_e": {"Mo": 1.32, "Pt": -0.15, "Zn": 0.83}, "charges_of_unlike_sites_e": {"Pt1": -0.02, "Pt2": -0.11, "Pt3": -0.05, "Pt4": -0.27, "Pt5": -0.18}, "mean_basin_volumes_Å3": {"Mo": 11.8, "Pt": 15.8, "Zn": 9.6}}, "structure": {"cell": {"a": 5.532, "c": 7.913}, "sites": [["Mo", "1a", 0, 0, 0], ["Pt", "1b", 0, 0, 0.5], ["Pt", "1d", 0.5, 0.5, 0.5], ["Pt", "2e", 0, 0.5, 0.5], ["Pt", "2f", 0, 0.5, 0], ["Pt", "8r", 0.2488, 0.2488, 0.2425], ["Zn", "1c", 0.5, 0.5, 0]], "relaxed_in": "r²SCAN", "starting_structure": "a calculated one from the Alexandria database"}, "ground_state": {"method": "r²SCAN", "program": "our DFT code", "energy_above_hull_meV_per_atom": 20, "magnetic_order": "none"}, "run_times": {"this_property": ["Our DFT code, r²SCAN single point with Bader charges (16 atoms, 864 k-points): 44 s on 16 vCPUs (Intel Xeon)."]}}